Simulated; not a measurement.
{"formula": "Sr2AlH7", "space_group": "C2/c", "property": "electric field gradients and quadrupole couplings", "method": {"name": "r²SCAN", "program": "dft", "known_error": "In our tests on 74 crystals, 83 quadrupole couplings of various elements lay typically 10% from the measured ones, and within 25% four times in five, though small ones can be far off."}, "notes": ["The gradients are for atoms at rest. Vzz is the tensor's principal value of largest size. A coupling is the size of eQVzz/h, for the isotope's tabulated quadrupole moment Q (Stone, IAEA, INDC(NDS)-0833, 2021). A site's number counts its element's sites in the structure's order.", "Our tests had no ²H.", "The remaining notes are on the crystal's structure and ground state.", "The gap in r²SCAN is typically 20 to 30% too narrow, by our tests."], "caution": "Some of these results are doubtful; see the notes after them.", "values": {"sites": {"Sr1": {"Vzz_1e21_V_per_m2": 2.43, "asymmetry": 0.93, "isotope": "87Sr", "quadrupole_coupling_size_MHz": 17.9, "highest_NQR_line_MHz": 2.77}, "Sr2": {"Vzz_1e21_V_per_m2": 3.51, "asymmetry": 0.4, "isotope": "87Sr", "quadrupole_coupling_size_MHz": 25.9, "highest_NQR_line_MHz": 4.26}, "Al": {"Vzz_1e21_V_per_m2": 0.83, "asymmetry": 0.51, "Vzz_axis": "towards a neighbouring H", "isotope": "27Al", "quadrupole_coupling_size_MHz": 2.94, "highest_NQR_line_MHz": 0.844}, "H1": {"Vzz_1e21_V_per_m2": 0.047, "asymmetry": 0.9, "isotope": "2H", "quadrupole_coupling_size_MHz": 0.0033, "highest_NQR_line_MHz": 0.0032}, "H2": {"Vzz_1e21_V_per_m2": 0.5, "asymmetry": 0.17, "isotope": "2H", "quadrupole_coupling_size_MHz": 0.035, "highest_NQR_line_MHz": 0.027}, "H3": {"Vzz_1e21_V_per_m2": 0.52, "asymmetry": 0.21, "isotope": "2H", "quadrupole_coupling_size_MHz": 0.036, "highest_NQR_line_MHz": 0.029}, "H4": {"Vzz_1e21_V_per_m2": 0.39, "asymmetry": 0.43, "isotope": "2H", "quadrupole_coupling_size_MHz": 0.027, "highest_NQR_line_MHz": 0.023}, "H5": {"Vzz_1e21_V_per_m2": 0.5, "asymmetry": 0.36, "isotope": "2H", "quadrupole_coupling_size_MHz": 0.034, "highest_NQR_line_MHz": 0.029}, "H6": {"Vzz_1e21_V_per_m2": 0.52, "asymmetry": 0.32, "isotope": "2H", "quadrupole_coupling_size_MHz": 0.036, "highest_NQR_line_MHz": 0.03}, "H7": {"Vzz_1e21_V_per_m2": 0.56, "asymmetry": 0.16, "isotope": "2H", "quadrupole_coupling_size_MHz": 0.039, "highest_NQR_line_MHz": 0.03}}}, "structure": {"cell": {"a": 13.544, "b": 9.74, "c": 7.99, "beta": 115.17}, "sites": [["Sr", "8f", 0.0939, 0.1701, 0.0214], ["Sr", "8f", 0.1388, 0.4285, 0.4769], ["Al", "8f", 0.1723, 0.1477, 0.6928], ["H", "8f", 0.0587, 0.399, 0.1274], ["H", "8f", 0.0744, 0.0413, 0.7059], ["H", "8f", 0.0893, 0.1709, 0.4596], ["H", "8f", 0.0967, 0.2882, 0.7269], ["H", "8f", 0.2339, 0.2426, 0.3305], ["H", "8f", 0.2391, 0.0045, 0.6671], ["H", "8f", 0.2489, 0.3581, 0.0736]], "relaxed_in": "r²SCAN", "starting_structure": "a calculated one from the Materials Project"}, "ground_state": {"method": "r²SCAN", "program": "dft", "energy_above_hull_meV_per_atom": 0, "magnetic_order": "none"}, "notes_on_the_results": {"notes": ["By Löwdin's projections, Al's p orbital along the axis of Vzz holds 0.65 electrons, and the two across it 0.68 each on average. These counts move charge from anions to cations, so they compare only between sites with like neighbours, and to about 0.03 electron. In our tests an imbalance of under 0.2 electron followed the gradient poorly.", "Where the asymmetry is near 1, Vzz's sign and axis say little."]}, "run_times": {"this_property": ["r²SCAN single point with electric field gradients (40 atoms, 80 k-points): 11 s on 16 vCPUs (Intel Xeon).", "r²SCAN single point (40 atoms, 80 k-points): 7 s on 16 vCPUs (AMD EPYC).", "Together these used 4.8 vCPU-minutes."]}}